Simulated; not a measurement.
{"formula": "InTaO4", "space_group": "Pnc2", "property": "relaxed structure and formation energy", "method": {"name": "r²SCAN", "program": "dft", "known_error": "On oxides and halides in our tests, it missed measured formation enthalpies by 0.07 eV per atom and volumes by 1% on average. Its competing phases and elements may have used one too. Put on one zero, their energies agreed within 0.13 meV per atom in nine of ten, but about one magnetic run in fifty ended in another state."}, "notes": ["A learned potential took the relaxation's first steps, and DFT finished it. No distortion of lower symmetry was looked for, except any that an order of spins or orbitals brings, so the crystal may be unstable against one.", "The values with spin–orbit coupling rest on a further run, with no atom moved. All the others leave it out.", "The hull is built from a list of measured and predicted phases of these elements, in the same method. Most of those were relaxed by a learned potential and then loosely by DFT, which in a few left the potential's cell as it was.", "In our tests the cohesive energies of 22 transition metals missed by 0.4 eV per atom on average, and a compound carries its elements' errors in proportion.", "A label such as O1 counts that element's sites, in the structure's order.", "The formation energy is relative to tetragonal In, bcc Ta and O₂ molecules.", "In a wide-gap oxide of Ti, V, Nb, Ta, Mo or W, the gap in r²SCAN is typically 0 to 15% below the measured edge of absorption, by our tests."], "values": {"formation_energy_eV_per_atom": -2.602, "energy_above_hull_meV_per_atom": 30, "cohesive_energy_eV_per_atom": 6.22, "band_gap_eV": 4.05, "gap_is_direct": false, "least_direct_gap_eV": 4.13, "density_g_per_cm3": 8.23, "volume_Å3_per_atom": 12.1, "magnetic_order": "none", "formation_energy_with_spin_orbit_eV_per_atom": -2.598, "band_gap_with_spin_orbit_eV": 4.04, "least_direct_gap_with_spin_orbit_eV": 4.12, "dimensions_of_bonding": 3, "is_polar": true, "nearest_neighbours_Å": {"Ta–O": 1.9, "In–O": 2.11}, "neighbours": {"In": "6 O (2 at 2.11, 2 at 2.19 and 2 at 2.20 Å) [InO₆ octahedron, angles 74 to 109°]", "Ta": "6 O (2 at 1.90, 2 at 1.95 and 2 at 2.20 Å) [TaO₆ octahedron, uneven bonds, angles 79 to 102°]", "O1": "1 Ta at 1.95 Å and 2 In at 2.11 and 2.19 Å", "O2": "2 Ta at 1.90 and 2.20 Å and 1 In at 2.20 Å"}, "shortest_distances_of_other_pairs_Å": {"In–Ta": 3.35, "In–In": 3.76, "Ta–Ta": 3.76}, "lowest_mixture_of_other_formulas": [{"formula": "Ta2O5", "space_group": "C2/c", "share_of_atoms": 0.583, "formation_energy_eV_per_atom": -3.09, "structure_is_by_analogy": true}, {"formula": "In2O3", "space_group": "Ia-3", "share_of_atoms": 0.417, "formation_energy_eV_per_atom": -1.851, "structure_is_from": "the Materials Project"}], "energy_above_that_mixture_meV_per_atom": -28}, "measured": ["Measured on TaInO4 (P2/c): volume 11.98 Å³/atom (diffraction)."], "structure": {"cell": {"a": 5.237, "b": 4.804, "c": 5.774}, "sites": [["In", "2a", 0, 0, 0], ["Ta", "2b", 0.5, 0, 0.3624], ["O", "4c", 0.1922, 0.2095, 0.2879], ["O", "4c", 0.3483, 0.7409, 0.5689]], "relaxed_in": "r²SCAN", "before_relaxation": {"source": "a calculated one from the Alexandria database", "space_group": "Pnc2", "cell": {"a": 5.308, "b": 4.852, "c": 5.839}, "sites": [["In", "2a", 0, 0, 0], ["Ta", "2b", 0.5, 0, 0.36], ["O", "4c", 0.1922, 0.2085, 0.2876], ["O", "4c", 0.3503, 0.7405, 0.5663]]}}, "notes_on_the_results": {"notes": ["Through its 6 O, In shares edges with 2 Ta, and corners with 4 In (In–O–In 122°) and 4 Ta. Through its 6 O, Ta shares edges with 2 In, and corners with 4 In and 4 Ta (Ta–O–Ta 133°).", "The crystal lies 30 meV per atom above another structure of this formula, a measured one (COD 4329321) in space group P2/c. That structure has a formation energy of −2.632 eV per atom and 12.1 Å³ per atom, and is listed with 12 atoms in its primitive cell. On its own mesh of k-points, that structure's gap is 4.3 eV in r²SCAN.", "No moments survive from a start with parallel spins.", "The band gap is indirect, from a point near k = (0.25, 0, 0) to Γ. At their nearest, the two edges' k-points lie 0.30 Å⁻¹ apart. The least direct gap lies at Γ. Here k is in the reciprocal axes of the conventional cell."]}, "run_times": {"relaxation_and_ground_state": ["The learned potential PET-MAD, first guess at the structure, which DFT may not use (12 atoms): 13 s on 4 vCPUs (Intel Xeon).", "r²SCAN single point, 3 runs (12 atoms): from 7 s (48 k-points) to 16 s (256 k-points) on 4 vCPUs (AMD EPYC), summing to 35 s.", "r²SCAN relaxation (12 atoms, 72 k-points, 6 steps): 14 s on 4 vCPUs (AMD EPYC).", "r²SCAN single point with band energies, 2 runs (12 atoms, 72 k-points): 9 s (bands at 17 k-points) and 19 s (bands at 96 k-points) on 4 vCPUs (AMD EPYC).", "r²SCAN+SOC single point with band energies (12 atoms, 48 k-points, bands at 14 k-points): 9 s on 16 vCPUs (AMD EPYC).", "Together these used 8.4 vCPU-minutes."]}}